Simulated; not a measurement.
{"formula": "MoBr3", "space_group": "Pmmn", "property": "relaxed structure and ground state", "method": {"name": "BLYP", "program": "dft", "in_general": "The crystal is relaxed with density functional theory in a plane-wave PAW code, using BLYP, a GGA functional, with spin. DFT starts from a learned potential's guess (PET-MAD or PET-OMat) where that lies near the starting structure, and from the starting structure too where the guess goes far. A few collinear magnetic orders are tried wherever a moment survives, and the relaxation keeps the starting symmetry unless such an order lowers it. All this is at 0 K, for perfectly ordered crystals, without zero-point energy, spin–orbit coupling, a Hubbard U or long-range dispersion forces."}, "caution": "Some of these results are doubtful; see the notes after them.", "values": {"volume_Å3_per_atom": 107.3, "density_g_per_cm3": 1.3, "formation_energy_eV_per_atom": -0.666, "band_gap_eV": 1.45, "least_direct_gap_eV": 1.5, "magnetic_order": "antiferromagnetic", "net_spin_moment_μB_per_formula_unit": 0.0, "largest_atomic_spin_moment_μB": 1.65}, "structure": {"origin_choice": 2, "cell": {"a": 6.273, "b": 21.811, "c": 12.548}, "sites": [["Mo", "4f", 0.0255, 0.25, 0.2312], ["Br", "2a", 0.25, 0.25, 1.0556], ["Br", "2b", 0.25, 0.75, 0.6064], ["Br", "4e", 0.25, 0.1625, 0.319], ["Br", "4e", 0.25, 0.6691, 0.85]], "relaxed_in": "BLYP", "starting_structure": "a measured one from the Crystallography Open Database", "before_relaxation": {"space_group": "Pmmn", "origin_choice": 2, "cell": {"a": 6.077, "b": 11.442, "c": 6.605}, "sites": [["Mo", "4f", 0.0135, 0.25, 0.2461], ["Br", "2a", 0.25, 0.25, 0.9273], ["Br", "2b", 0.25, 0.75, 0.4427], ["Br", "4e", 0.25, 0.0896, 0.4069], ["Br", "4e", 0.25, 0.5955, 0.9082]]}}, "measured": ["The calculation began from the structure of COD 4000455 (Merlino et al., Chemistry of Materials, 2004, doi:10.1021/cm049235q)."], "notes_on_the_results": {"notes": ["Relaxed MoBr₃: space group Pmmn, 16 atoms in the primitive cell, 107.30 Å³ per atom, 1.30 g/cm³", "Neighbours: Mo has 6 Br (3 at 2.62 and 3 at 2.67 Å) and 1 Mo at 2.82 Å [MoBr₆ octahedron, angles 83 to 94°]. Br1 has 2 Mo at 2.62 Å (65° apart). Br2 has 2 Mo at 2.67 Å (81° apart). Br3 has 2 Mo at 2.62 Å (65° apart). Br4 has 2 Mo at 2.67 Å (81° apart).", "The strongest bonds, judged by their lengths, form chains.", "DFT ends in this structure from the starting structure.", "Formation energy: −0.666 eV per atom, from bcc Mo (space group Im-3m) and solid Br₂ (space group Cmce).", "Magnetism: antiferromagnetic, with no net moment. Spins are opposed in all of the Mo–Mo pairs at 2.82 Å and in all at 3.46 Å. The spins form alternating (110) layers, 2.7 to 3.3 Å apart. The moments within atomic spheres, whose radii are about 0.4 of each atom's shortest bond and so grow with it, are Mo ±1.65 μB.", "This is the lowest state found from 29 collinear starts. On one structure close to the final one, rougher runs with fewer k-points give the states these energies in meV per Mo, by the share of Mo–Mo pairs that are opposed: all at 2.82 Å, all at 3.46 Å and half at 12.36 Å, −69; this order (all at 2.82 Å, all at 3.46 Å and all at 12.36 Å), −69; all at 2.82 Å, none at 3.46 Å and half at 12.36 Å, −53; none at 2.82 Å, all at 3.46 Å and half at 12.36 Å, −11.6; parallel, 0. With each relaxed and with the full k-points, this state lies 66 meV per Mo below parallel spins. The list leaves out further states, from 0.0 up.", "Band gap (BLYP): 1.45 eV, indirect, from Γ to the zone-boundary point k = (0.5, 0.5, 0.5). The least direct gap is 1.50 eV, at the zone-boundary point k = (0.5, 0.5, 0.5). Here k is in the reciprocal axes of the conventional cell."], "on_the_method": {"caveats": ["Its layers, chains or molecules are all but unbound in this functional, so its volume probably depends on where the relaxation stopped."]}}, "run_times": {"this_calculation": ["BLYP single point, 41 runs: from 8 s (16 atoms, 8 k-points, light settings) to 35 s (16 atoms, 12 k-points, spin-polarised, light settings) on 4 vCPUs (AMD EPYC), summing to 13 min.", "BLYP single point, 34 runs (spin-polarised): from 7 s (32 atoms, 24 k-points, light settings) to 37 s (16 atoms, 48 k-points) on 16 vCPUs, summing to 8.4 min.", "BLYP relaxation (16 atoms, 48 k-points, 27 steps): 3.7 min on 4 vCPUs (AMD EPYC).", "BLYP relaxation, 22 runs: from 9 s (16 atoms, 12 k-points, spin-polarised, 2 steps) to 2.5 min (16 atoms, 24 k-points, spin-polarised, 17 steps) on 16 vCPUs, summing to 17 min.", "BLYP single point with band energies, 2 runs (16 atoms, 30 k-points, spin-polarised): 53 s (bands at 25 k-points) and 4.8 min (bands at 45 k-points) on 16 vCPUs (AMD EPYC).", "Together these used 9.3 vCPU-hours."]}}